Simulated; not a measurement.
{"formula": "CoZnSb", "space_group": "Pnma", "property": "Bader charges", "method": {"name": "r²SCAN, with Bader's analysis of the density", "program": "our DFT code", "known_error": "In our tests on over 100 crystals, our DFT code's and VASP's mean charges of an element differed by 0.01 e in the median, and by about 0.3 e at most, in perchlorates, where our DFT code's match a calculation with all the electrons."}, "notes": ["A Bader charge is not an oxidation state: in a salt it's usually smaller, and in an alloy it also counts how the atoms share the space.", "Our own script averages the atoms' charges, and gives any maximum of the density on a bond between two like atoms of a non-metal or metalloid to those atoms.", "Electrons between the atoms, as in an electride, count as an atom's unless the density has a maximum there.", "The values leave out spin–orbit coupling.", "The remaining notes are on the crystal's structure and ground state.", "r²SCAN puts the magnetic metals Cr, Fe and Co too low in energy beside many of their compounds, so one that has been made can seem unstable, most of all where that element is among its competing phases.", "r²SCAN can give a metal moments that are too large, or that the real one lacks, and can choose the wrong order."], "values": {"mean_charges_e": {"Co": -0.22, "Zn": 0.32, "Sb": -0.1}, "mean_basin_volumes_Å3": {"Co": 12.6, "Zn": 13.5, "Sb": 23.7}}, "structure": {"cell": {"a": 8.234, "b": 4.1, "c": 5.899}, "sites": [["Co", "4c", 0.1112, 0.25, 0.0081], ["Zn", "4c", 0.3691, 0.25, 0.2394], ["Sb", "4c", 0.3708, 0.25, 0.7668]], "relaxed_in": "r²SCAN", "starting_structure": "a calculated one from the Alexandria database"}, "ground_state": {"method": "r²SCAN", "program": "our DFT code", "energy_above_hull_meV_per_atom": 110, "magnetic_order": "antiferromagnetic"}, "run_times": {"this_property": ["Our DFT code, r²SCAN single point with Bader charges (12 atoms, 432 k-points, spin-polarised): 2.1 min on 16 vCPUs (Intel Xeon)."]}}